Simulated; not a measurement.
{"material": "amorphous Sb₂₃Ge₁₄Se₆₃", "nominal_atomic_percent": {"Ge": 14.0, "Sb": 23.0, "Se": 63.0}, "how_its_cells_were_made": "A learned potential (a NEP) cooled 6 melts of about 100 atoms (starting temperature 1200 K) at 0.7 K/ps, under 0.3 GPa, and another, PET-MAD, annealed them. VASP, in r²SCAN+rVV10 without spin, then relaxed each glass's atoms and volume at 0 K. The melts were cooled under a load, which was chosen to bring six trial glasses near their measured densities. So fast a quench leaves more disorder than a real glass has, and the composition may really crystallise or unmix.", "cell": "Number 2 of 6. One cell's values scatter about the glass's.", "atoms_in_the_cell": {"Ge": 14, "Sb": 24, "Se": 65}, "structure": {"method": "A learned potential's quench, last relaxed in r²SCAN+rVV10 by our DFT code.", "cubic_cell_side_angstrom": 14.761, "positions_angstrom": {"Ge": [[8.89, 6.0, 13.62], [0.98, 10.66, 13.02], [1.02, 0.95, 6.51], [12.77, 7.74, 10.48], [6.19, 13.57, 2.53], [13.31, 11.42, 10.6], [6.56, 10.62, 4.67], [1.97, 2.82, 9.52], [13.8, 1.87, 14.35], [11.06, 2.66, 13.0], [0.58, 10.23, 4.8], [3.49, 6.19, 8.77], [11.01, 6.26, 8.31], [3.32, 14.17, 8.84]], "Sb": [[10.92, 13.5, 9.62], [9.22, 10.15, 9.74], [13.3, 13.18, 4.79], [10.4, 8.18, 1.32], [5.61, 6.84, 13.55], [9.22, 11.66, 2.34], [1.03, 8.35, 8.96], [13.99, 3.89, 7.45], [6.54, 1.03, 14.49], [4.83, 5.25, 5.33], [8.05, 2.0, 10.74], [12.5, 7.01, 4.41], [0.94, 13.46, 0.23], [8.74, 5.14, 5.57], [5.51, 2.45, 7.86], [3.19, 2.5, 0.39], [6.27, 11.94, 8.3], [3.52, 8.63, 5.31], [3.36, 9.43, 0.54], [1.82, 5.64, 1.45], [10.61, 14.76, 2.9], [12.41, 3.81, 2.28], [7.17, 12.9, 12.18], [3.05, 13.18, 4.55]], "Se": [[13.53, 1.6, 6.31], [10.74, 13.6, 5.24], [4.53, 10.28, 3.47], [11.11, 2.32, 3.94], [3.97, 12.18, 9.85], [0.1, 6.75, 10.86], [6.94, 13.02, 4.73], [6.86, 6.44, 4.29], [3.88, 13.77, 2.15], [1.57, 8.46, 13.62], [2.11, 4.47, 13.88], [7.43, 6.49, 0.64], [6.03, 9.69, 6.78], [4.01, 7.05, 1.52], [8.48, 9.56, 3.75], [12.22, 11.5, 8.52], [8.1, 2.34, 8.15], [14.54, 2.32, 1.76], [3.2, 1.07, 10.55], [1.82, 0.7, 4.33], [11.36, 4.12, 7.42], [11.06, 6.89, 13.93], [2.15, 10.44, 6.61], [14.41, 2.79, 9.84], [3.51, 8.32, 9.79], [3.1, 4.66, 10.55], [4.85, 14.26, 13.63], [10.97, 6.2, 10.69], [5.51, 3.3, 14.1], [0.68, 0.62, 13.19], [12.91, 8.05, 2.07], [10.3, 5.91, 3.57], [13.13, 3.82, 13.13], [12.84, 13.54, 2.27], [7.03, 1.04, 2.24], [1.75, 6.4, 7.21], [9.15, 3.62, 14.03], [6.67, 10.3, 10.31], [13.97, 4.88, 4.09], [2.74, 12.13, 13.62], [10.66, 2.02, 10.73], [8.63, 0.09, 13.41], [7.13, 14.39, 10.07], [7.63, 6.71, 11.76], [4.82, 14.75, 7.1], [1.15, 13.82, 7.91], [5.84, 2.86, 5.32], [12.62, 8.02, 8.08], [6.99, 11.97, 1.01], [1.25, 8.2, 3.86], [11.65, 0.82, 14.41], [1.08, 11.98, 3.28], [9.05, 11.67, 7.73], [0.9, 11.04, 10.63], [9.78, 12.06, 11.58], [9.07, 7.1, 7.26], [5.6, 5.75, 7.79], [13.98, 11.61, 14.29], [5.39, 9.42, 13.65], [2.3, 2.89, 7.16], [10.39, 10.57, 0.31], [3.21, 3.82, 2.67], [12.3, 9.62, 11.88], [13.06, 10.57, 5.19], [12.93, 13.62, 11.33]]}}, "density": {"method": "The volume that VASP's r²SCAN+rVV10 gave after the learned potential's quench.", "known_error": "It was about 4% under the measured density in 32 chalcogenide glasses and films.", "g_per_cm3": 4.68}, "thermal_conductivity": {"method": "Calculated by the harmonic theory of Allen and Feldman, in r²SCAN+rVV10 without spin, by our plane-wave PAW DFT code. That relaxed the cell's atoms again at its volume, to 0.003 eV/Å, and found its force constants by perturbation theory, at 300 eV and Γ. They were interpolated to 4×4×4 wavevectors, with the long-ranged forces of the Born charges. A mode's diffusivity sums its couplings to the others by the heat flux, and we gave that sum's delta function a Gaussian's standard deviation of 0.34 meV, which is four spacings of the lower half of the modes. The modes have Bose–Einstein statistics, and the structure is frozen at every temperature. Anharmonicity, the long free paths of sound waves, any electrons' heat and a film's interfaces are left out.", "known_error": "It usually reads low, and it failed its check on changes. For about 35 chalcogenide glasses and films at room temperature, it gave a median of about 0.75 of the measured value, and 0.6 to 1.15 for eight in ten. Most bulk selenides read about 0.7, as did Ge₂Sb₂Te₅, the best-measured film, while one laboratory's films and two Te-rich glasses mostly read high. It followed the changes among bulk Ge–Ga–Se glasses, but among like tellurides it did worse than assuming none. Other temperatures are unchecked, and many such glasses soften or crystallise below 600 K.", "at_300_k_w_per_m_k": 0.136, "along_x_y_and_z_at_300_k_w_per_m_k": [0.158, 0.136, 0.114], "by_temperature_w_per_m_k": {"100 K": 0.121, "150 K": 0.13, "200 K": 0.133, "250 K": 0.135, "300 K": 0.136, "400 K": 0.137, "500 K": 0.138, "600 K": 0.138}}, "dielectric_response": {"method": "Perturbation theory in r²SCAN+rVV10 by our DFT code, on one shifted k-point, with the ions' part from the harmonic modes at Γ. One soft mode can dominate that part in a cell.", "known_error": "These weren't checked against measurements, and defect levels in a quenched cell's gap can inflate them. In 99 chalcogenide cells the electronic constant was a median 6% above that of a method in VASP, and the static one 9%.", "electronic_dielectric_constant": 7.66, "static_dielectric_constant": 13.3, "mean_born_charges_e": {"Ge": 2.49, "Sb": 2.77, "Se": -1.56}}, "run_times": ["r²SCAN+rVV10 relaxation, perturbation theory with a field and Allen–Feldman sums in our DFT code (103 atoms): 3,227 s on 16 vCPUs (AMD EPYC)."]}